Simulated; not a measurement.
{"property": "migration barrier of a dopant or an impurity", "host": "AlN", "host_structure": "wurtzite", "guest": "Ca", "defect": "interstitial Ca", "charge": 2, "unpaired_electrons": 0, "choice_of_charge": "Only this charge was tried. It needn't be the stable one at a given Fermi level.", "definition": "The highest point of the lowest path that was found on which the guest can travel without end in at least one direction, counted from the defect's lowest form (a form is a relaxed local minimum), at a fixed charge and spin. As for diffusion in equilibrium, the path needn't pass through that form, though a guest that starts there has to get out of it first. The guest may take a host atom's site while that atom stays beside it (within 3.3 Å for the lowest form, unless the path has a lower one, and about 4.7 Å on the way, or 0.3 Å more in the larger cell). It leaves out the energy to form the defect, and any trapping at others.", "method": "Plane-wave PAW DFT in our DFT code, on the host's r²SCAN lattice, with the supercell fixed and all atoms free. Forms were relaxed from many starts and joined by climbing-image elastic bands, in r²SCAN at 420 eV, in 96 sites with one mean-value k-point. The search then went on from its low forms and hops in 300 sites with the Γ point. In all it took 119 relaxations and 68 bands in r²SCAN. r²SCAN's barrier is from single points on the deciding structures, at 520 eV with one mean-value k-point. HSE06's adds to each of those the change from r²SCAN to HSE06 in the 96-site cell, where both relaxed the forms and the bands. HSE06 had no search of its own. The barrier has no spin polarisation. Single points at 420 eV, with the searches' k-points, then tested the lowest form and the highest saddle against r²SCAN's triplet and, if that lay under 2.5 eV above, against a start with opposite spins. Warnings about magnetism can come from those. A charged cell has a uniform background, and no correction, which would nearly cancel in a barrier. There is no zero-point, thermal, spin–orbit or added dispersion term.", "known_errors": "Against measured barriers of interstitials, r²SCAN missed 13 in covalent semiconductors, mostly silicon, by 0.11 eV on average (at worst 0.75 too low); 5 of H, Li and He in TiO₂, SnO₂ and In₂O₃ by 0.42 eV on average (at worst 1.15 too low); and 10 loosely measured ones, most in nitrides, by 0.43 eV on average (at worst 1.15 too low). HSE06 did about as well. None was of a halogen or in HfO₂, ZrO₂ or Al₂O₃, and a measured barrier can include trapping or be along a harder direction. The search can miss a lower form or path. A second one, with other random starts and twice the effort, moved 3 of 97 barriers by over 0.1 eV. VASP, on the same structures, came within 0.02 eV of 18 r²SCAN barriers of closed-shell defects in hosts with a gap, on average, and 0.11 at worst.", "migration_barrier_eV": {"r2SCAN": 0.72, "HSE06": 0.74}, "r2SCAN_barrier_is_for_travel": "within the (0 0 1) plane", "directions": {"about": "These are r²SCAN's as relaxed, and those by extent count from form A. Directions and planes are in the conventional cell, and stand for their equivalents, which together may span more dimensions than one path does. All but the lowest had a lighter search, and so are upper bounds.", "r2SCAN_barriers_by_extent_of_travel_eV": {"within the (0 0 1) plane": 0.72, "in all three dimensions": 2.07}}, "path": {"about": "Structures and energies here are r²SCAN's as relaxed, before the final single points, and energies count from form A. A letter stands for all of a form's copies by symmetry, and a hop may be taken either way. Up to five of the lowest forms are listed, with those on the path. Other atoms than those named may lie well off their sites.", "forms": {"A": {"r2SCAN_energy_eV": 0.0, "is": "Ca between the sites. Nearest to the guest are 1 N at 2.07 Å, 4 N at 2.28 Å and 5 Al at 2.44 to 2.56 Å."}, "B": {"r2SCAN_energy_eV": 0.27, "is": "Ca between the sites. Nearest to the guest are 6 N at 2.15 to 2.49 Å and 4 Al at 2.49 to 2.56 Å."}, "C": {"r2SCAN_energy_eV": 0.48, "is": "Ca 0.6 Å from a site of Al, with a displaced Al atom 2.4 Å from it. Nearest to the guest are 4 N at 2.05 to 2.38 Å and 1 Al at 2.44 Å."}, "D": {"r2SCAN_energy_eV": 0.63, "is": "Ca 0.5 Å from a site of Al, with a displaced Al atom 2.5 Å from it. Nearest to the guest are 4 N at 2.07 to 2.32 Å and 1 Al at 2.53 Å."}, "E": {"r2SCAN_energy_eV": 0.67, "is": "Ca 0.4 Å from a site of Al, with a displaced Al atom 2.6 Å from it. Nearest to the guest are 4 N at 2.13 to 2.32 Å and 1 Al at 2.64 Å."}}, "hops": [{"hop": 1, "between": ["A", "B"], "largest_moves": "Al by 0.8 Å and Ca by 0.4 Å", "r2SCAN_energies_along_it_eV": [0.0, 0.18, 0.33, 0.3, 0.27]}, {"hop": 2, "between": ["A", "A"], "largest_moves": "Ca by 2.2 Å", "r2SCAN_energies_along_it_eV": [0.0, 0.43, 0.72, 0.63, 0.18, 0.0], "is_the_highest": true}], "a_sequence_of_hops_that_repeats": [1, 1, 2], "at_the_highest_saddle": "Nearest to the guest are 1 N at 1.99 Å, 1 Al at 2.21 Å and 3 N at 2.39 to 2.46 Å."}, "r2SCAN_as_relaxed_by_sites_in_the_supercell_eV": {"96": 0.55, "300": 0.72, "96, for the larger cell's form and saddle": 0.55}, "structures": {"about": "The cells are the host's r²SCAN ones. The atoms are those within 4.5 Å of the guest, in Å from it, as r²SCAN relaxed them. The saddle needn't lie beside the lowest form.", "space_group": "P6_3mc (186)", "conventional_cell_ang": [[3.107, 0.0, 0.0], [-1.553, 2.69, 0.0], [0.0, 0.0, 4.978]], "supercell_ang": [[0.0, 0.0, 14.935], [15.533, 0.0, 0.0], [-7.767, 13.452, 0.0]], "lowest_form": ["Ca 0.00 0.00 0.00", "N 1.10 -0.64 1.63", "N -0.46 -1.54 -1.62", "N 1.10 1.17 -1.62", "N -0.39 2.02 0.98", "N -1.95 -0.67 0.98", "Al 1.22 -0.70 -2.00", "Al -0.47 2.22 -1.02", "Al -2.16 -0.70 -1.02", "Al 1.22 1.24 1.88", "Al -0.47 -1.68 1.88", "N -1.97 1.14 -1.49", "Al -2.02 1.17 1.65", "Al 2.67 2.04 -0.89", "Al -0.43 -3.33 -0.89", "N 2.67 2.04 1.02", "N -0.43 -3.33 1.02", "N 2.73 -1.58 -1.62", "Al 2.70 -1.56 1.72", "Al 1.12 1.30 -3.55", "Al -0.57 -1.62 -3.55", "N 1.13 1.23 3.70", "N -0.50 -1.59 3.70", "N 1.14 -0.66 -3.88", "Al -2.01 1.16 -3.42", "Al -0.43 3.85 1.61", "Al -3.55 -1.55 1.61", "N -1.98 1.14 3.53", "Al -3.56 2.05 -0.89", "N -3.54 2.04 1.01", "N -3.63 -1.59 -1.53", "N -0.44 3.94 -1.53", "Al 1.14 -0.66 4.05", "Al 4.22 -0.65 -0.89", "Al 2.67 -3.33 -0.89", "N 4.20 -0.65 1.01", "N 2.67 -3.31 1.01"], "highest_saddle": ["Ca 0.00 0.00 0.00", "N -0.08 -0.05 1.99", "Al -0.08 -0.05 -2.21", "N -0.08 1.73 -1.64", "N 1.46 -0.93 -1.64", "N -1.61 -0.93 -1.62", "Al -0.09 1.87 1.95", "Al 1.58 -1.01 1.95", "Al -1.73 -1.00 1.92", "N 1.41 2.58 1.02", "N 2.94 -0.07 1.02", "Al 1.47 2.65 -0.91", "Al 3.03 -0.05 -0.91", "N -1.58 2.59 1.03", "N 1.45 -2.66 1.03", "Al -1.63 2.64 -0.90", "Al 1.48 -2.73 -0.90", "N -3.12 -0.06 1.03", "N -1.61 -2.67 1.03", "Al -3.18 -0.05 -0.89", "Al -1.63 -2.73 -0.89", "N 3.02 1.74 -1.48", "Al 3.01 1.73 1.64", "N -3.17 1.74 -1.48", "N -0.08 -3.62 -1.48", "Al -3.17 1.74 1.64", "Al -0.08 -3.61 1.64", "N -0.08 -0.05 -3.99", "Al -0.08 -0.05 4.04", "Al -0.08 1.96 -3.58", "Al 1.66 -1.05 -3.58", "Al -1.81 -1.05 -3.58", "N -0.08 1.88 3.77", "N 1.58 -1.01 3.77", "N -1.74 -1.01 3.76"]}, "warnings_in_any_run_including_those_set_aside": {"cutoff_below_recommended": "The cutoff of 420 eV is below the recommended 500 eV.", "neb_end_point": "The last end point is at least 0.152 eV higher than another geometry on the same side of the energy maximum, so the barrier from this end point is underestimated."}, "run_times": ["a first look at one charge, with several r²SCAN relaxations side by side, in our DFT code (97 atoms): 97 s on 16 vCPUs (AMD EPYC).", "a stretch of the search, which is many r²SCAN relaxations and elastic bands, in our DFT code, 2 runs (97 to 301 atoms): 2,893 to 4,829 s each on 16 vCPUs (AMD EPYC).", "r²SCAN single point, in our DFT code, 2 runs (97 atoms): 14 to 15 s each on 16 vCPUs (AMD EPYC).", "r²SCAN single point, at the higher cutoff and on the finer mesh, in our DFT code, 2 runs (301 atoms): 38 to 47 s each on 16 vCPUs (AMD EPYC).", "relaxations in r²SCAN and then in HSE06, in our DFT code (97 atoms): 48 s on 16 vCPUs (AMD EPYC).", "elastic bands in r²SCAN and then in HSE06, with their ends' relaxations, in our DFT code (97 atoms): 284 s on 16 vCPUs (AMD EPYC).", "HSE06 single point, in our DFT code (97 atoms): 37 s on 16 vCPUs (AMD EPYC).", "r²SCAN single points that test a closed shell against spin-polarised states, in our DFT code, 3 runs (97 to 301 atoms): 36 to 178 s each on 16 vCPUs (AMD EPYC)."]}